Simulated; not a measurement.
{"formula": "Ba6Bi2SbI3", "space_group": "C2/m", "property": "Mössbauer parameters", "of": {"nucleus": "121Sb"}, "method": {"name": "r²SCAN+rVV10", "program": "dft", "known_error": "In our tests its isomer shifts missed 16 measured ones by 0.5 mm/s on average, and its quadrupole couplings missed 83 measured ones of various elements, three of them Sb's, by 10% in the median."}, "notes": ["The parameters are for atoms at rest. Velocities are for the γ ray of 37.13 keV. The coupling is eQVzz, for the ground level's tabulated quadrupole moment Q of −543 mb (Stone, IAEA, INDC(NDS)-0833, 2021).", "The isomer shift is against InSb, from the density at the nucleus by a straight line that is fitted to the measured shifts of 16 sites. In our tests that line put InSb itself at +0.47 mm/s, and not at zero. How well it ranks similar crystals hasn't been tested.", "Spin–orbit coupling is left out, which can move the gradients at and beside Bi, Sb and I. In our tests it moved some heavy elements' by next to nothing, and Bi's in Bi₂Se₃ by over half.", "The remaining notes are on the crystal's structure and ground state.", "The ground state's two gaps alone don't show whether spin–orbit coupling has inverted the bands.", "Without spin–orbit coupling, the gap in r²SCAN+rVV10 of a compound of Pb, Bi or Po can be far wider than the real one, as it is in PbTe and Bi₂Te₃.", "With spin–orbit coupling a gap in r²SCAN+rVV10 is usually too narrow, unless the bands are inverted, so it needn't be nearer the real one than the gap without."], "values": {"sites": {"Sb": {"isomer_shift_mm_per_s": 1.16, "quadrupole_coupling_mm_per_s": -2.14, "Vzz_1e21_V_per_m2": 4.87, "asymmetry": 0.0, "Vzz_axis": "at 58° to its shortest bond (to Ba)"}}}, "structure": {"cell": {"a": 8.811, "b": 15.259, "c": 8.685, "beta": 109.76}, "sites": [["Ba", "4i", 0.2567, 0, 0.7786], ["Ba", "8j", 0.2391, 0.1652, 0.2215], ["Bi", "4g", 0, 0.3333, 0], ["Sb", "2a", 0, 0, 0], ["I", "2d", 0, 0.5, 0.5], ["I", "4h", 0, 0.167, 0.5]], "relaxed_in": "r²SCAN+rVV10", "starting_structure": "a calculated one from the Alexandria database"}, "ground_state": {"method": "r²SCAN+rVV10", "program": "dft", "energy_above_hull_meV_per_atom": 0, "magnetic_order": "none"}, "notes_on_the_results": {"notes": ["By Löwdin's projections, Sb's valence shell holds 1.53 s and 4.07 p electrons, of which the p orbital along the axis of Vzz holds 1.36 electrons, and the two across it 1.35 each on average. These counts move charge from anions to cations, so they compare only between sites with like neighbours, and to about 0.03 electron. In our tests an imbalance of under 0.2 electron followed the gradient poorly. In a few test crystals an s electron was worth about −19 mm/s of shift, and a p electron +1."]}, "run_times": {"this_property": ["r²SCAN+rVV10 single point with electric field gradients (12 atoms, 80 k-points): 17 s on 16 vCPUs (Intel Xeon).", "r²SCAN+rVV10 single point (12 atoms, 80 k-points): 25 s on 16 vCPUs (Intel Xeon).", "Together these used 11 vCPU-minutes."]}}